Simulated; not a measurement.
{"formula": "K2UPuN4", "space_group": "P2/m", "property": "relaxed structure and formation energy", "method": {"name": "r²SCAN", "program": "dft", "known_error": "On compounds of Pa to Cm in our tests, with or without rVV10, it missed over 50 measured formation enthalpies by 0.07 to 0.08 eV per atom and 147 volumes by 2.2% on average."}, "notes": ["A learned potential took the relaxation's first steps, and DFT finished it. No distortion of lower symmetry was looked for, except any that an order of spins or orbitals brings, so the crystal may be unstable against one.", "The values with spin–orbit coupling rest on a further run, with no atom moved and the spins started along c. All the others leave it out. With Pa to Cm we haven't tested the coupling's effect on the formation energy against measurement, and it can differ much between functionals and between programs.", "The hull is built from a list of measured and predicted phases of these elements, in the same method. Most of those were relaxed by a learned potential and then loosely by DFT, which in a few left the potential's cell as it was.", "In our tests the cohesive energies of Th to Cm missed by up to 1 eV per atom.", "The density takes Pu's mass number as 244.", "A label such as K1 counts that element's sites, in the structure's order.", "The formation energy is relative to bcc K, α-U, distorted δ-Pu (not its usual form, antiferromagnetic in r²SCAN, unlike the real metal) and N₂ molecules.", "Our list of phases has no other structure of this formula, so none was compared.", "A partly filled 5f shell has several states in r²SCAN, and a calculation can end in one that is up to 0.1 eV per atom above the lowest, with another gap and another ranking of the magnetic orders. In our tests against measurement, r²SCAN bound U₂N₃ too strongly, by 0.12 to 0.15 eV per atom, though it had UN's formation energy right.", "The moments on plutonium are the spins alone, without the orbital moment, which opposes the spin and is usually as large or larger. The real moments on plutonium, and their order, may be quite different, or they may vanish.", "Uranium and plutonium have no stable isotopes, so this crystal is radioactive.", "With spin–orbit coupling a gap in r²SCAN is usually too narrow, so it needn't be nearer the real one than the gap without.", "r²SCAN can choose the wrong magnetic order, or give one to a crystal that really has none."], "caution": "Some of these results are doubtful; see the notes after them.", "values": {"formation_energy_eV_per_atom": -1.133, "energy_above_hull_meV_per_atom": 0, "cohesive_energy_eV_per_atom": 4.83, "band_gap_eV": 0.84, "gap_is_direct": false, "least_direct_gap_eV": 0.9, "density_g_per_cm3": 7.46, "volume_Å3_per_atom": 17.14, "magnetic_order": "ferromagnetic", "kind_of_order_is_decided_in_this_method": false, "net_moment_μB_per_formula_unit": 4.0, "formation_energy_with_spin_orbit_eV_per_atom": -1.181, "band_gap_with_spin_orbit_eV": 0.66, "dimensions_of_bonding": 3, "is_polar": false, "nearest_neighbours_Å": {"U–N": 2.17, "Pu–N": 2.33, "K–N": 2.89}, "neighbours": {"K1": "6 N (2 at 2.89 and 4 at 2.93 Å)", "K2": "6 N (4 at 2.99 and 2 at 3.06 Å)", "U": "6 N (2 at 2.17 and 4 at 2.24 Å), 4 Pu at 3.53 Å and 2 U at 3.54 Å [UN₆ octahedron, angles 76 to 104°]", "Pu": "6 N (4 at 2.33 and 2 at 2.39 Å), 4 U at 3.53 Å and 2 Pu at 3.54 Å [PuN₆ octahedron, angles 76 to 104°]", "N1": "2 U at 2.24 Å, 1 Pu at 2.39 Å and 3 K (1 at 2.89 and 2 at 2.99 Å)", "N2": "1 U at 2.17 Å, 2 Pu at 2.33 Å and 3 K (2 at 2.93 and 1 at 3.06 Å)"}, "shortest_distances_of_other_pairs_Å": {"K–K": 3.53, "K–U": 3.76, "K–Pu": 3.76}, "lowest_mixture_of_other_formulas": [{"formula": "KPuN2", "space_group": "R-3m", "share_of_atoms": 0.5, "formation_energy_eV_per_atom": -0.915, "structure_is_from": "Alexandria"}, {"formula": "KUN2", "space_group": "R-3m", "share_of_atoms": 0.5, "formation_energy_eV_per_atom": -1.244, "structure_is_from": "our own calculations"}], "energy_above_that_mixture_meV_per_atom": -53}, "structure": {"cell": {"a": 6.104, "b": 3.536, "c": 6.684, "beta": 108.08}, "sites": [["K", "1a", 0, 0, 0], ["K", "1e", 0.5, 0.5, 0], ["U", "1f", 0, 0.5, 0.5], ["Pu", "1g", 0.5, 0, 0.5], ["N", "2m", 0.204, 0, 0.6641], ["N", "2n", 0.2611, 0.5, 0.3409]], "relaxed_in": "r²SCAN", "before_relaxation": {"source": "a calculated one from the Alexandria database", "space_group": "P2/m", "cell": {"a": 6.148, "b": 3.533, "c": 6.709, "beta": 108.25}, "sites": [["K", "1a", 0, 0, 0], ["K", "1e", 0.5, 0.5, 0], ["U", "1f", 0, 0.5, 0.5], ["Pu", "1g", 0.5, 0, 0.5], ["N", "2m", 0.2037, 0, 0.6608], ["N", "2n", 0.2697, 0.5, 0.345]]}}, "notes_on_the_results": {"notes": ["Through its 6 N, U shares edges with 2 U and 4 Pu. Through its 6 N, Pu shares edges with 4 U and 2 Pu. That count leaves out K.", "The relaxed crystal is itself among the listed phases, one from Alexandria.", "The magnetic order is undecided, since the states that were compared may fill their orbitals differently.", "The band gap is indirect, from Γ to the zone-boundary point k = (0.5, 0.5, 0). Both edges of the gap belong to the majority spin. The least direct gap within one spin lies at the zone-boundary point k = (0.5, 0.5, −0.5). r²SCAN puts the filled 5f levels of plutonium too high and the empty ones too low, so the real gap may be much wider than r²SCAN's. Here k is in the reciprocal axes of the conventional cell.", "Spin–orbit coupling changes the gap by at most a third, and on average narrows the direct gaps by under a third of the least one, so the bands are taken not to be inverted by it."]}, "run_times": {"relaxation_and_ground_state": ["The learned potential PET-OMat, first guess at the structure, which DFT may not use (8 atoms): 7 s on 4 vCPUs (Intel Xeon).", "r²SCAN single point, 7 runs (8 atoms, spin-polarised): from 53 s (72 k-points) to 2.1 min (256 k-points, light settings) on 4 vCPUs (Intel Xeon), summing to 9.3 min.", "r²SCAN single point, 12 runs (spin-polarised): from 14 s (16 atoms, 120 k-points, light settings) to 6.3 min (8 atoms, 616 k-points) on 16 vCPUs, summing to 14 min.", "r²SCAN relaxation, 4 runs (spin-polarised): from 86 s (16 atoms, 72 k-points, 8 steps) to 10 min (8 atoms, 616 k-points, 7 steps) on 16 vCPUs, summing to 19 min.", "r²SCAN relaxation, with its SCF unconverged (8 atoms, 616 k-points, spin-polarised): 90 s on 16 vCPUs (AMD EPYC).", "r²SCAN single point with band energies, 2 runs (8 atoms, 616 k-points, spin-polarised): 4.2 min (bands at 271 k-points) and 5.8 min (bands at 59 k-points) on 16 vCPUs.", "r²SCAN single point with band energies (8 atoms, 96 k-points, bands at 17 k-points, spin-polarised): 6.4 min on 4 vCPUs (Intel Xeon).", "r²SCAN+SOC single point with band energies, 2 runs (8 atoms, 96 k-points): 55 s (bands at 17 k-points) and 1.9 min (with a search for the band edges over many further k-points) on 16 vCPUs (AMD EPYC).", "Together these used 14 vCPU-hours."]}}